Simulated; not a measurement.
{"formula": "Zn3N2", "space_group": "Ia-3", "property": "Bader charges", "method": {"name": "r²SCAN, with Bader's analysis of the density", "program": "our DFT code", "known_error": "In our tests on over 100 crystals, our DFT code's and VASP's mean charges of an element differed by 0.01 e in the median, and by about 0.3 e at most, in perchlorates, where our DFT code's match a calculation with all the electrons."}, "notes": ["A Bader charge is not an oxidation state: in a salt it's usually smaller, and in an alloy it also counts how the atoms share the space.", "Our own script averages the atoms' charges, and gives any maximum of the density on a bond between two like atoms of a non-metal or metalloid to those atoms."], "caution": "The crystal's structure or ground state is in some doubt; see the notes after the results.", "structure": {"cell": {"a": 9.716}, "sites": [["Zn", "48e", 0.0997, 0.1484, 0.6234], ["N", "8a", 0, 0, 0], ["N", "24d", 0.2706, 0, 0.25]], "relaxed_in": "r²SCAN", "starting_structure": "a calculated one from the Materials Project"}, "values": {"mean_charges_e": {"Zn": 1.05, "N": -1.57}, "mean_basin_volumes_Å3": {"Zn": 10.6, "N": 12.7}}, "ground_state": {"method": "r²SCAN", "program": "our DFT code", "energy_above_hull_meV_per_atom": 0, "magnetic_order": "none"}, "notes_on_the_results": {"notes": ["The remaining notes are on the crystal's structure and ground state.", "Only estimates put some other structures of this formula higher, so one may still be lower. They rest partly on a stored DFT result in ABINIT's r²SCAN, shifted by a fit to the scale of our DFT code's r²SCAN, and partly on a structure that a learned potential relaxed, and DFT didn't.", "In r²SCAN, a gap as narrow as this crystal's is often half the real one, or less."]}, "run_times": {"this_property": ["Our DFT code, r²SCAN single point with Bader charges (40 atoms, 5×5×5 k-mesh): 16 s on 16 vCPUs (AMD EPYC)."]}}